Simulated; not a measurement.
{"series": "a molecule that passivates one dangling bond and frees an H atom (at H108, a dangling bond on As, backed by two Ga and one As) in a stack of Al₂O₃ on As-terminated GaAs(001), by the molecule", "what_changes": "the molecule", "about": "These values are gathered from the members' own records, and the series may have further members that aren't given here. A pair of members is compared in the methods that have both. The methods disagree on it if two put it in opposite orders, each by more than any stated margin, and it's otherwise too close to tell if one is within that margin. Signs are counted likewise. A percentage is null where the mean size is within the margin. Agreement between methods doesn't show that they're right.", "quantities": [{"quantity": "the reverse barrier, in eV", "methods_and_checks": ["Plane-wave PAW DFT, with waves that fade out about a cutoff of 510 eV and end at 561, the one k-point (¼, ¼, ¼) and 0.01 eV of Gaussian smearing. A learned potential proposed each route, and r²SCAN and HSE06 each relaxed its ends and its elastic band, unless a member's note says otherwise. The other hybrids are single points on HSE06's path, and the other functionals on r²SCAN's. Each member has its own lowest route, so the partner atoms can differ, as well as what the series changes. A route has a start and an end. Each is this route's own local minimum, with the reactants or the products side by side, and their lowest form can lie well under it. A site alone was relaxed once from the clean stack's structure, with no search for lower forms. Against 10 measured activation energies of H₂'s reaction with dangling bonds and of the H's loss, with zero-point terms, HSE06 was 0.35 eV off on average (16% of their size). That missed our marks, but beat predicting no change between like cases. The others' mean misses were: HISS 0.36 eV (17%), r²SCAN 0.39 eV (18%). At the Si and Ge of a channel, its barriers counted from H₂ in the gas were on average 0.33 eV too low (21%), and its energies to free an H atom 0.48 eV too high (18%). Some of the measured barriers count from H₂ dissolved in the oxide, which could move that first error by 0.1 eV (6%) either way. Those are all in Si, SiGe, SiC or SiO₂, and no other material's, passivant's or step's energy was checked. On Al₂O₃ on As-terminated GaAs(001): Its faces' As was allowed to bond to the film's metal but not to O, which sets a large dipole. Eight As atoms there are threefold. In HSE06 the film's bands, and probably its defects' levels with them, lie 1.0 eV lower against the channel than on a cation-terminated (001) face, and the barrier for electrons is 0.4 eV in place of 1.4. Measured barriers are nearer the latter."], "members": [{"member": "H₂", "note": "In HSE06 and r²SCAN the step between the relaxed ends differs from its name, as As4–As5 also breaks and As3–H107 also forms. In HSE06 and r²SCAN the H that is given off ends bonded to As6, and not as a free atom.", "HSE06": 0.3, "HISS": 0.5, "LC-ωPBE": 0.8, "r²SCAN": 0.24, "r²SCAN+rVV10": 0.23, "RPBE": 0.07}, {"member": "NH₃", "note": "In HSE06 and r²SCAN the H that is given off ends bonded to As6, and not as a free atom. In HSE06 and r²SCAN the program warned that an end may lie above its minimum, which would make the barrier from it too low. In HSE06 the path passes a well of at least 0.26 eV, so it is more than one step, and only one of its tops was climbed. In HSE06 the path dips at least 0.26 eV under its start on that side of the top, so the barrier from that dip is higher. In r²SCAN the step between the relaxed ends differs from its name, as As1–As8 also breaks. In r²SCAN the path passes a well of at least 0.29 eV, so it is more than one step, and only one of its tops was climbed. In r²SCAN the path dips at least 0.29 eV under its start on that side of the top, so the barrier from that dip is higher. In r²SCAN another route's start, with the reactants placed otherwise, lies 0.78 eV under this one's, so the barrier from there is that much higher. The two paths differ in whether As1–As8 changes, so some of the functionals' spread may come from that.", "HSE06": 1.1, "HISS": 1.25, "LC-ωPBE": 1.33, "r²SCAN": 1.0, "r²SCAN+rVV10": 0.98, "RPBE": 0.81}], "agreement": {"margin": 0.05, "all methods": {"on_each_member's_sign": {"agree": 2, "disagree": 0}, "on_each_pair's_order": {"agree": 1, "disagree": 0}}, "HISS against HSE06": {"on_each_member's_sign": {"agree": 2, "disagree": 0}, "on_each_pair's_order": {"agree": 1, "disagree": 0}, "mean_difference": 0.175, "mean_absolute_difference_as_percent_of_the_mean_size": 25.0, "mean_absolute_difference_in_changes_between_members_as_percent_of_their_mean_size": 6.3}, "LC-ωPBE against HSE06": {"on_each_member's_sign": {"agree": 2, "disagree": 0}, "on_each_pair's_order": {"agree": 1, "disagree": 0}, "mean_difference": 0.365, "mean_absolute_difference_as_percent_of_the_mean_size": 52.1, "mean_absolute_difference_in_changes_between_members_as_percent_of_their_mean_size": 33.8}, "r²SCAN against HSE06": {"on_each_member's_sign": {"agree": 2, "disagree": 0}, "on_each_pair's_order": {"agree": 1, "disagree": 0}, "mean_difference": -0.08, "mean_absolute_difference_as_percent_of_the_mean_size": 11.4, "mean_absolute_difference_in_changes_between_members_as_percent_of_their_mean_size": 5.0}, "r²SCAN+rVV10 against HSE06": {"on_each_member's_sign": {"agree": 2, "disagree": 0}, "on_each_pair's_order": {"agree": 1, "disagree": 0}, "mean_difference": -0.095, "mean_absolute_difference_as_percent_of_the_mean_size": 13.6, "mean_absolute_difference_in_changes_between_members_as_percent_of_their_mean_size": 6.3}, "RPBE against HSE06": {"on_each_member's_sign": {"agree": 2, "disagree": 0}, "on_each_pair's_order": {"agree": 1, "disagree": 0}, "mean_difference": -0.26, "mean_absolute_difference_as_percent_of_the_mean_size": 37.1, "mean_absolute_difference_in_changes_between_members_as_percent_of_their_mean_size": 7.5}}}]}